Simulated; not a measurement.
{"formula": "Co2As2O7", "space_group": "P-1", "property": "effective masses", "method": {"name": "r²SCAN+U without spin–orbit coupling or phonons, as the bare bands' conductivity masses, averaged over each edge's carriers at 300 K", "program": "The DFT code and BoltzTraP2 26.3.1"}, "notes": ["A carrier's mass is the harmonic mean over directions.", "The distance to the next band is the least at one k-point, among the states within 0.1 eV of the edge.", "The moments are held in their order, which a real crystal may have lost at 300 K. Another order, even of nearly the same energy, can halve or double a heavy mass.", "Values are capped at 50 mₑ. A heavier mass is only rough, and the interpolation's noise can make it far too light.", "These masses can depend strongly on the U, and with the same U two codes differed by a quarter in one of our tests. Real carriers in such a crystal may hop as small polarons, which are left out.", "The remaining notes are on the crystal's structure and ground state.", "In our tests on oxides, the gap in r²SCAN with a U missed measured ones by 0.5 eV on average, and was about as often too wide as too narrow.", "r²SCAN+U can choose the wrong magnetic order, or give one to a crystal that really has none."], "caution": "Some of these results are doubtful; see the notes after them.", "structure": {"cell": {"a": 5.338, "b": 7.686, "c": 16.084, "alpha": 82.45, "beta": 88.45, "gamma": 85.25}, "sites": [["Co", "2i", 0.0933, 0.7395, 0.2391], ["Co", "2i", 0.1184, 0.818, 0.563], ["Co", "2i", 0.2734, 0.392, 0.039], ["Co", "2i", 0.3463, 0.4011, 0.3668], ["Co", "2i", 0.4952, 0.0322, 0.1621], ["As", "2i", 0.0135, 0.7341, 0.775], ["As", "2i", 0.1965, 0.3776, 0.5761], ["As", "2i", 0.2084, 0.8214, 0.0268], ["As", "2i", 0.3781, 0.3887, 0.8285], ["As", "2i", 0.3782, 0.965, 0.3687], ["O", "1a", 0, 0, 0], ["O", "2i", 0.0593, 0.6267, 0.3611], ["O", "2i", 0.0522, 0.643, 0.0239], ["O", "2i", 0.0841, 0.2565, 0.3248], ["O", "2i", 0.0955, 0.5054, 0.7933], ["O", "2i", 0.153, 0.3288, 0.4797], ["O", "2i", 0.1434, 0.9413, 0.4398], ["O", "2i", 0.2145, 0.2459, 0.1519], ["O", "2i", 0.2658, 0.8384, 0.781], ["O", "2i", 0.248, 0.1947, 0.8256], ["O", "2i", 0.2816, 0.8387, 0.1266], ["O", "2i", 0.2756, 0.9536, 0.2711], ["O", "2i", 0.3374, 0.5668, 0.5738], ["O", "2i", 0.4037, 0.5567, 0.2457], ["O", "2i", 0.4114, 0.223, 0.6271], ["O", "2i", 0.4374, 0.4595, 0.9202], ["O", "2i", 0.4537, 0.8697, 0.6132], ["O", "2i", 0.4539, 0.8364, 0.9604]], "relaxed_in": "r²SCAN+U (U = 2.3 eV on Co)", "starting_structure": "a measured one from the Crystallography Open Database"}, "values": {"electron_mass_mₑ": 0.41, "electron_masses_by_direction_mₑ": {"at 17° from [1−10]": 0.38, "at 12° from [1−11]": 0.41, "at 22° from [110]": 0.45}, "electron_density_of_states_mass_mₑ": 0.4, "effective_density_of_conduction_states_at_300_K_per_cm3": 6.4e+18, "distance_to_the_next_conduction_band_of_its_spin_eV": 0.52, "hole_mass_mₑ": 15, "hole_masses_by_direction_mₑ": {"along a": 5.0, "at 5° from [01−1]": "over 50", "at 24° from b": "over 50"}, "hole_density_of_states_mass_mₑ": 6.7, "effective_density_of_valence_states_at_300_K_per_cm3": 4.4e+20, "distance_to_the_next_valence_band_of_its_spin_eV": 0.04}, "ground_state": {"method": "r²SCAN+U", "program": "dft", "energy_above_hull_meV_per_atom": 14, "magnetic_order": "antiferromagnetic", "kind_of_order_is_decided_in_this_method": false}, "notes_on_the_results": {"notes": ["Holes: 4.95 mₑ along a, 1200 at 5° from [01−1] and 2500 at 24° from b, with a harmonic mean of 14.7. Their density-of-states mass, with all bands and valleys, is 6.73 mₑ. At the edge's own wavevector, the next band of its spin lies 0.05 eV lower. Among the states within 0.1 eV of the edge, that vertical distance falls to about 0.04 eV.", "The magnetic cell is twice as large as the crystal's primitive cell. That folds the bands, so the next band can be the same one, brought from another wavevector.", "The remaining notes are on the crystal's structure and ground state.", "The magnetic order is undecided, since the lowest states are too close to rank with confidence.", "The electrons with a U may settle in several states, and the search for others didn't end, so a lower one may have been missed."], "on_the_method": {"known_error": "We have no test on magnets or on bands as narrow as its holes', whose masses depend strongly on the functional and the U, and whose real carriers often hop as small polarons."}}, "run_times": {"this_property": ["r²SCAN+U single point with band energies, 13 runs (110 atoms, 36 k-points, spin-polarised): from 3.7 min (bands at 26 k-points) to 11 min (bands at 108 k-points) on 16 vCPUs (AMD EPYC), summing to 1.9 h.", "BoltzTraP2, band interpolation and Boltzmann transport (110 atoms, 30 bands, 406 irreducible k-points): 26 s on 4 vCPUs (AMD EPYC).", "Together these used 30 vCPU-hours."]}}